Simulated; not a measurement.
{"title": "A matched pair for the selective deposition of Ru: Ru(EtCp)(dmpd), with hexyne as the inhibitor, on TiN(100) and on SiO₂", "precursor": "Ru(EtCp)(dmpd) [(2,4-dimethylpentadienyl)(ethylcyclopentadienyl)ruthenium]", "inhibitor": "hexyne [3-hexyne]", "co-reactant": "H₂ [hydrogen]", "series": ["Selective deposition: each precursor, after hexyne [3-hexyne], on two surfaces. The first is bare TiN(100), and the second is amorphous SiO₂ with 4.1 OH per nm²", "Selective deposition: Ru(EtCp)(dmpd) [(2,4-dimethylpentadienyl)(ethylcyclopentadienyl)ruthenium], after each inhibitor, on two surfaces. The first is bare TiN(100), and the second is amorphous SiO₂ with 4.1 OH per nm²"], "method": "Plane-wave PAW DFT, on periodic slabs. Learned potentials quenched any glass and proposed the poses and paths, and r²SCAN+rVV10 refined the lowest, so it gives the structures, bond lengths and charges. The other functionals' energies are single points on those structures, with hybrids only where the slab has a gap. A lower pose or path may exist, and only a few sorts of first reaction were searched. On a layer those were up to three sorts at what is left of the surface, and one attack on the inhibitor.", "known_errors": "Such calculations failed our test of whether they predict a measured selectivity. A kinetic rule, which we fixed beforehand, turned their energies into a call of growth on one surface, on the other, or with no selectivity. It was right for 22 of 50 published cases (44%), where always saying “no selectivity” is right for 25. Of the 25 selective cases it got 6 and had 3 backwards, and it called 9 of the other 25 selective. Where all the functionals agreed it was right for 19 of 38. On 24 further cases it got 11, as does that same guess. This tests the slabs, the energies and that rule together, and says nothing of any one energy's accuracy. The simpler comparisons of rates that are given here weren't tested themselves, and neither they nor the methods' agreement should be read as a forecast of whether or where a film grows. Each surface is one small, ideal patch, which is taken to stay as it is. A rate is that of the most reactive site that was found, however scarce, so a face with few such sites can seem as reactive as one with many. Steps, grain boundaries, dirt, later reactions, the precursor's decomposition in the gas and the growth of nuclei are left out, so a ratio of first steps' rates isn't a film's selectivity. This method's transition states missed our check against measurements: r²SCAN+rVV10 put 18 of 19, mostly of small molecules on silicon and metals, lower against the gas than experiments do, and was off by 0.38 eV on average (76% of their mean size, or 3.7 decades in a rate at 250 °C), and rev-vdW-DF2 by 0.30 eV (59%). A second check judged r²SCAN+rVV10's mean errors by pass marks that we fixed beforehand. Its measurements are mostly of small molecules, and its desorptions mostly of weakly bound ones, near 200 K. The 55 free-energy barriers to desorption from metals were 22% off, mostly too high, which passes, but is no better than guessing one value for all (rev-vdW-DF2 was 30% off, mostly too low, and misses). Without Au and Ag r²SCAN+rVV10's error is 32%, which would miss. The 31 on bare oxides and graphite were 18% off, which passes (rev-vdW-DF2 was 29% off, and misses). The 20 prefactors of desorption were 1.5 decades off, mostly too high, which only just passes, but is no better than guessing one value for all. The 16 free-energy barriers to a first reaction on metals were 26% off, mostly too low, which misses (rev-vdW-DF2 was 26% off, mostly too low, and misses). The 14 free-energy barriers to a layer's decomposition on metals were 51% off, mostly too high, which misses, and is no better than guessing one value for all (rev-vdW-DF2 was 50% off, and misses). The worst was four times too high, in a perfect layer that left its fragments no free site, and 3 more layers gave no value. The 10 chances that a precursor reacts at a collision were 4.2 decades off, too high in 8, which misses, and is no better than guessing one value for all (rev-vdW-DF2 was 4.0 decades off, too high in 8, and misses). About half of those references are our estimates from the dose that saturates a face, whereas the calculation is for its best site. The 12 chances that H₂ or CH₄ reacts at a collision with a metal were 1.6 decades off, too high in 12, which passes (rev-vdW-DF2 was 1.0 decades off, too high in 10, and passes). The 43 full layers' densities were 27% off, which misses. On metals the outcome was right for 42 of 43 molecules that react on heating, and 18 of 27 that leave whole, which misses. Another 5 of its slowest cases hadn't ended. No rate was checked for a precursor of Mo, Ru or Hf, on a native oxide, or for any precursor on a layer. The SiO₂ slab isn't in its lowest form. The values here count from the slab as it was prepared, unless they say otherwise.", "definitions": "Energies are electronic ones, in eV, with no zero-point term. A binding energy, a top and a reaction energy count from the surface and the molecule apart, and are negative where they lie lower. A reaction's top is its highest saddle, or what stands in for one, and its products may lie higher still. Its barrier is that top above the whole molecule's bound state, as it's given. No barrier was searched between that state and the gas or a path's start, so the desorption barrier is taken as the binding's size. A reaction's values are those of the site where its path was followed, and its product may lie lower at another. A table of the fastest reaction's rates takes each method's own fastest at each temperature. But on a layer each reaction's way in from the gas was followed too, and gives the top where it's the harder step. A layer's loss counts from the intact layer, with any co-reactant apart. It's that of one of the better-held molecules, so a weaker one may go sooner, and the last ones later. A method that has no value for it is given r²SCAN+rVV10's in the fates. Those and the uptakes are a freshly dosed layer's, before any co-reactant. A star marks what is bound to the surface, and ·H a molecule or ligand that has taken up a hydrogen.", "rates": {"about": "Rates are by transition-state theory, from each named method's energies on r²SCAN+rVV10's structures, with a value for each temperature. The spread is the range of the methods' logarithms. rev-vdW-DF2 and optB88-vdW are close kin, so their agreement shows little. Gases are ideal, with their translation, rigid rotation, symmetry number and spin. Calculated vibrations are r²SCAN+rVV10's harmonic ones, of the whole molecule and of the surface's light atoms that it engages. A small imaginary one counts as real, and any under 50 cm⁻¹ is raised to that. Estimated vibrations come from a rule of ours, which turns a gas's rigid motions into soft vibrations and is fitted to calculated ones, so their prefactors are only typical ones. On 919 calculated states, most of them outside that fit, it misses the free energy's thermal part by 12% on average (about 13-fold in a rate at 280 °C), and by far more with bulky ligands, so it's shifted to match a like calculated state where there is one. For a bulky precursor that is bonded or reacting on an insulator's layer, that shift instead comes from fits of ours to how tightly its structure is held, made on about 4,000 calculated states. With each face left out in turn, they miss those states' thermal part by 5% on average (about threefold in a rate at 250 °C). They're less sure in the most crowded states, and at a top that is no saddle. On a conductor's layer the same fits are used, and are less sure, since they were made on insulators. They're corrected there by half of their mean miss on the clean face, for that precursor or else for others. Every site is taken to cover 0.2 nm², to match the calculated one, to ignore its neighbours and to trap each molecule that strikes it while it's empty. Desorption follows from that by detailed balance. “At once” marks a constant over kT/h, about 10¹³ s⁻¹, where this theory fails and no spread is given. A reaction's rate is how fast an unreacted site is converted for good, if that were its only reaction. A product can fall back until its by-product leaves, or until a further step uses it up, which is assumed to take a second. Only the time that a site spends unreacted is counted, so a rate can exceed that step's. A layer's group that leaves as a molecule counts as lost only once it's in the gas. An H atom that splits off an arriving molecule on a metal is assumed not to return. The rate includes the wait for a molecule, so it can't exceed the collisions, and methods that all reach that limit may still differ on the barrier. Tunnelling, other conformers and a weakly bound molecule's free gliding are left out, so the spread isn't the whole error. These are single steps on an ideal face, and not rates of growth.", "celsius": [150, 250, 350], "pressures_Pa": {"precursor": 10, "inhibitor": 100, "co-reactant": 100}}, "surfaces": {"TiN(100)": {"is": "bare TiN(100)", "work_function_eV": {"r²SCAN+rVV10": 2.79}}, "SiO₂": {"is": "amorphous SiO₂ with 4.1 OH per nm²", "note": "This is one patch of 1.5 nm² of one glass, whose sites differ from each other and from other patches'. It has strained small rings, and hollows about 5 Å deep.", "slab's_band_edges_from_the_vacuum_eV": {"r²SCAN+rVV10": {"highest_filled": -8.15, "lowest_empty": -1.93}, "HSE06-D3(BJ)": {"highest_filled": -9.09, "lowest_empty": -1.75}}}}, "precursor_on_the_clean_surfaces": {"TiN(100)": {"cell": "1.16 nm², 104 atoms before the gas, 3×3 k-points and 510 eV", "whole_molecule": {"shortest_distances_Å": {"its H to the face's Ti": 2.2}, "bader_charge_of_the_bound_molecule_e": -0.08, "binding_energy_eV": {"r²SCAN+rVV10": -1.18, "rev-vdW-DF2": -0.95, "optB88-vdW": -1.2, "spread": "0.25 eV (21%)"}, "vibrations": "calculated", "desorption": {"log10_prefactor_per_second_at_250_C": 17.9, "log10_rate_constant_per_second": {"r²SCAN+rVV10": [4.9, 7.4, 9.0], "rev-vdW-DF2": [7.6, 9.6, 10.9], "optB88-vdW": [4.7, 7.3, 8.9], "spread": [2.9, 2.3, 2.0]}}}, "fastest_reaction_by_r²SCAN+rVV10_at_250_C": {"equation": "Ru(EtCp)(dmpd) → Ru(EtCp)* + dmpd*", "doubts": ["Some of these results are doubtful; see the notes after them."], "sort": "scission of its Ru–dmpd bond", "lengths_at_its_top_Å": {"Ru–C, parting": 4.51}, "bader_charge_of_the_gas's_atoms_at_its_end_e": -1.0, "reaction_energy_eV": {"r²SCAN+rVV10": -1.68, "rev-vdW-DF2": -1.23, "optB88-vdW": -1.62, "spread": "0.45 eV (27%)"}, "vibrations": "calculated", "log10_prefactor_per_second_at_250_C": 12.5, "notes_on_the_results": {"doubts": ["One of its bonds parts where no saddle was located, so its saddle is that of another stage.", "On its path the molecule comes near its periodic image, so the values include that contact.", "Its reaction energy is that of a lower form of the product, to which no way was calculated."]}}, "other_reactions": [{"equation": "Ru(EtCp)(dmpd) → C₁₄H₁₉Ru* + H*, by C–H scission, with the H going to the face's N", "r²SCAN+rVV10": {"reaction_energy_eV": -0.44}, "notes_on_the_results": {"doubts": ["At 250 °C its product mostly falls back."]}}, {"equation": "Ru(EtCp)(dmpd) → Ru(dmpd)* + EtCp*", "doubts": ["Some of these results are doubtful; see the notes after them."], "r²SCAN+rVV10": {"reaction_energy_eV": -2.13}, "notes_on_the_results": {"doubts": ["Another proposed path, which might be lower, came to nothing in DFT.", "On its path the molecule comes near its periodic image, so the values include that contact.", "Its reaction energy is that of a lower form of the product, to which no way was calculated."]}}, {"equation": "Ru(EtCp)(dmpd) → C₁₄H₁₉Ru* + H*, by C–H scission, on the face's metal atoms", "r²SCAN+rVV10": {"reaction_energy_eV": -0.71}}]}}, "inhibitor_on_the_clean_surfaces": {"TiN(100)": {"cell": "1.16 nm², 104 atoms before the gas, 3×3 k-points and 510 eV", "whole_molecule": {"shortest_distances_Å": {"its C to the face's Ti": 2.04}, "its_most_stretched_bond": "C–C, by 9%", "bader_charge_of_the_bound_molecule_e": -0.81, "binding_energy_eV": {"r²SCAN+rVV10": -1.14, "rev-vdW-DF2": -0.75, "optB88-vdW": -0.95, "spread": "0.39 eV (34%)"}, "vibrations": "calculated", "desorption": {"log10_prefactor_per_second_at_250_C": 17.9, "log10_rate_constant_per_second": {"r²SCAN+rVV10": [4.8, 7.4, 9.0], "rev-vdW-DF2": [9.4, 11.1, 12.2], "optB88-vdW": [7.0, 9.1, 10.5], "spread": [4.6, 3.7, 3.2]}}}, "fastest_reaction_by_r²SCAN+rVV10_at_250_C": {"equation": "hexyne → C₆H₉* + H*, by C–H scission, on the face's metal atoms", "doubts": ["Some of these results are doubtful; see the notes after them."], "sort": "scission of one of its C–H bonds on the face's metal atoms", "lengths_at_its_top_Å": {"C–H, parting": 1.64}, "bader_charge_of_the_gas's_atoms_at_its_end_e": -1.1, "reaction_energy_eV": {"r²SCAN+rVV10": -0.83, "rev-vdW-DF2": -0.46, "optB88-vdW": -0.69, "spread": "0.37 eV (45%)"}, "vibrations": "calculated", "log10_prefactor_per_second_at_250_C": 13.6, "notes_on_the_results": {"doubts": ["By r²SCAN+rVV10 at 250 °C its H could return within a second, so its rate holds only if that H is carried off.", "Its reaction energy is that of a lower form of the product, to which no way was calculated."]}}, "other_reactions": [{"equation": "hexyne → C₆H₁₀*, with new covalent bonds", "r²SCAN+rVV10": {"reaction_energy_eV": -0.85}, "notes_on_the_results": {"doubts": ["At 250 °C its product mostly falls back."]}}, {"equation": "hexyne → C₆H₉* + H*, by C–H scission, with the H going to the face's N", "r²SCAN+rVV10": {"reaction_energy_eV": -0.33}, "notes_on_the_results": {"doubts": ["At 250 °C its product mostly falls back."]}}]}}, "inhibitor_layers": {"TiN(100)": {"form": "a layer of C₆H₉ from hexyne, held by C–Ti bonds (hexyne → C₆H₉* + ½ H₂)", "doubts": ["Some of these results are doubtful; see the notes after them."], "molecules_in_the_cell": 5, "molecules_per_nm2": 2.8, "height_Å": 5.1, "bonds_to_the_face": {"C–Ti": {"for_each_molecule": 2.0, "mean_Å": 2.38}}, "share_of_the_face_hidden_from_above": 0.89, "widest_opening_from_above_Å": 1.5, "widest_opening_with_one_missing_Å": 4.6, "energy_of_adding_the_first_eV": {"r²SCAN+rVV10": -0.92, "rev-vdW-DF2": -0.7, "optB88-vdW": -0.86, "spread": "0.22 eV (24%)"}, "notes_on_the_results": {"doubts": ["The program warned of the cell with 1 molecule (density in vacuum).", "The program warned of the cell with 2 molecules (density in vacuum).", "The program warned of the cell with 3 molecules (density in vacuum).", "The program warned of the cell with 4 molecules (density in vacuum).", "The program warned of the cell with 5 molecules (density in vacuum).", "The program warned of the cell with 6 molecules (density in vacuum).", "The program warned of the layer with a hole (density in vacuum)."]}}, "SiO₂": {"form": "a layer of C₆H₁₁ from hexyne, held by C–O bonds, in place of some of the face's H (hexyne + H* → C₆H₁₁*)", "doubts": ["Some of these results are doubtful; see the notes after them."], "molecules_in_the_cell": 5, "molecules_per_nm2": 3.4, "height_Å": 4.4, "bonds_to_the_face": {"C–O": {"for_each_molecule": 1.0, "mean_Å": 1.39}}, "share_of_the_face_hidden_from_above": 0.94, "widest_opening_from_above_Å": 1.2, "widest_opening_with_one_missing_Å": 4.1, "face's_protons_left_in_the_cell": {"O–H": 1}, "energy_of_adding_the_first_eV": {"r²SCAN+rVV10": -1.68, "rev-vdW-DF2": -1.61, "optB88-vdW": -1.79, "HSE06-D3(BJ)": -1.78, "ωB97M-V": -1.64, "spread": "0.18 eV (11%)"}, "notes_on_the_results": {"doubts": ["By r²SCAN+rVV10 this form wouldn't be taken up in 100 s at 100 Pa and then stay for a second, between 100 and 300 °C, so the layer may not form.", "The layer with a hole lies 0.3 eV above the best packing of as many molecules, and one of its face's atoms is 1.6 Å from its place on the clean face. So the hole may be more reactive than a site that was never filled."]}}}, "precursor_on_a_full_layer": {"TiN(100)": {"cell": "1.78 nm², with 235 atoms in the slab and its layer, 2×2 k-points and a cutoff of 510 eV", "not_searched": ["No attack on the inhibitor was searched, since none of the usual sorts suits it and this precursor.", "The clean face's reaction Ru(EtCp)(dmpd) → C₁₄H₁₉Ru* + H*, by C–H scission, on the face's metal atoms wasn't searched here.", "The clean face's reaction Ru(EtCp)(dmpd) → C₁₄H₁₉Ru* + H*, by C–H scission, with the H going to the face's N wasn't searched here."], "whole_molecule": {"shortest_distances_Å": {"its Ru to an inhibitor's H": 2.82}, "height_of_its_Ru_above_the_undisturbed_layer's_highest_heavy_atom_Å": 1.6, "bader_charge_of_the_bound_molecule_e": 0.02, "binding_energy_eV": {"r²SCAN+rVV10": -0.85, "rev-vdW-DF2": -0.74, "optB88-vdW": -1.05, "spread": "0.31 eV (36%)"}, "vibrations": "estimated", "desorption": {"log10_prefactor_per_second_at_250_C": 18.9, "log10_rate_constant_per_second": {"r²SCAN+rVV10": [10.0, 11.8, 12.9], "rev-vdW-DF2": [11.4, 12.8, "at once"], "optB88-vdW": [7.7, 9.9, 11.3], "spread": [3.7, 2.9, null]}}}}, "SiO₂": "It wasn't calculated, since this layer isn't shown to stay at any of these temperatures, by any of the methods."}, "precursor_on_a_layer_with_one_molecule_missing": {"TiN(100)": {"cell": "1.78 nm², with 220 atoms in the slab and its layer, 2×2 k-points and a cutoff of 510 eV", "whole_molecule": {"shortest_distances_Å": {"its H to the face's Ti": 2.65}, "height_of_its_Ru_above_the_undisturbed_layer's_highest_heavy_atom_Å": 0.4, "bader_charge_of_the_bound_molecule_e": -0.02, "binding_energy_eV": {"r²SCAN+rVV10": -1.0, "rev-vdW-DF2": -0.81, "optB88-vdW": -1.18, "spread": "0.37 eV (37%)"}, "vibrations": "estimated", "desorption": {"log10_prefactor_per_second_at_250_C": 18.9, "log10_rate_constant_per_second": {"r²SCAN+rVV10": [8.3, 10.4, 11.7], "rev-vdW-DF2": [10.5, 12.2, "at once"], "optB88-vdW": [6.1, 8.6, 10.2], "spread": [4.4, 3.6, null]}}}, "reactions": "No attack on the inhibitor was searched, since none of the usual sorts suits it and this precursor. The clean face's reaction Ru(EtCp)(dmpd) → C₁₄H₁₉Ru* + H*, by C–H scission, on the face's metal atoms wasn't searched here. The clean face's reaction Ru(EtCp)(dmpd) → C₁₄H₁₉Ru* + H*, by C–H scission, with the H going to the face's N wasn't searched here. The products of scission of its Ru–dmpd bond didn't keep their bonds as DFT relaxed them. The products of scission of its Ru–EtCp bond didn't keep their bonds as DFT relaxed them."}, "SiO₂": "It wasn't calculated, since this layer isn't shown to stay at any of these temperatures, by any of the methods."}, "comparison": {"about": "These are calculated steps on ideal slabs, and no forecast of whether or where a film grows, even where the methods agree. A rule that we built on such steps called 22 of 50 published cases of selective deposition rightly (44%), where always saying “no selectivity” gets 25. What follows comes from the same states as the rates above. The precursor's uptake is how often an empty site gains it for at least a second. Where the bound molecule stays that long, every collision is assumed to count, less any that a calculated saddle before that state turns back. Otherwise it's the collisions times the chance of its likeliest reaction that leaves its central atom there. It has a range where a product can fall back or carry that atom off, or where the whole molecule, if it ignored its neighbours, would fill most sites but leaves within a second, as the further step that uses that state up takes a second or no time. Where r²SCAN+rVV10 has a by-product leave within that second, its calculated exit is the further step, and gives no range. By our own criterion the inhibitor stays where a lone molecule takes the layer's form within 100 s at 100 Pa, and then can't return to the gas within a second. A form that loses an H to a metal, or an acidic one to a bare metallic nitride's N or a metal's adsorbed O (whose hop to the metal is assumed), stays instead unless it's over 0.2 eV uphill in free energy, with that H adsorbed or gone as H₂ at 0.1 Pa, and always where we lack the H's energy. The layer is then taken to be complete, unless heat removes one of its molecules, or takes one over the top of a scission on a metal (other than a β hydrogen's), within a second, which may only thin it, and the precursor then has no rate. Nor has it where a form that wouldn't last crosses such a top, or loses one of two fragments other than H, sooner than it returns to the gas. Otherwise, where no form stays the surface is taken to be clean, though a few molecules may still break there, and where only another form does, whose layer wasn't calculated, the precursor has no rate. A layer is full by our own cut-off on what a further molecule gains, and a missing molecule's site is as it was before the inhibitor came. Further bonds, cross-links and reactions of a molecule's leftover ligands are left out, and only a few sorts of loss were searched. A form that has given off a by-product is assumed not to return, though on a hydroxylated oxide it might, by taking a neighbouring OH's proton.", "the_inhibitor's_fate": {"TiN(100)": {"note": "These leave out its decomposition, which has no calculated rate.", "r²SCAN+rVV10": ["stays unless it decomposes", "stays unless it decomposes", "stays unless it decomposes"], "rev-vdW-DF2": ["reacts too slowly to stay", "reacts too slowly to stay", "stays but may not fill its layer"], "optB88-vdW": ["stays unless it decomposes", "stays unless it decomposes", "stays unless it decomposes"]}, "SiO₂": {"r²SCAN+rVV10": ["reacts too slowly to stay", "reacts too slowly to stay", "reacts too slowly to stay"], "rev-vdW-DF2": ["reacts too slowly to stay", "reacts too slowly to stay", "reacts too slowly to stay"], "optB88-vdW": ["reacts too slowly to stay", "reacts too slowly to stay", "reacts too slowly to stay"], "HSE06-D3(BJ)": ["reacts too slowly to stay", "reacts too slowly to stay", "reacts too slowly to stay"], "ωB97M-V": ["reacts too slowly to stay", "reacts too slowly to stay", "reacts too slowly to stay"]}}, "log10_of_the_precursor's_uptake_on_TiN(100)_over_that_on_SiO₂": {"without the inhibitor": {"r²SCAN+rVV10": ["-6.9 to 3.4", "0.4 to 2.6", "-0.7 to 1.1"], "rev-vdW-DF2": ["-10.3 to 2.4", "-1.4 to 1.2", "-2.4 to 0.0"], "optB88-vdW": ["-5.8 to -1.6", -1.4, -2.4], "spread": [5.0, 4.0, 3.5]}}, "at_250_C": {"the inhibitor": "By r²SCAN+rVV10, on TiN(100) the inhibitor stays unless it decomposes, and on SiO₂ it reacts too slowly to stay. On TiN(100) the layer's form lasts only if the H that it loses is carried off. On TiN(100) no rate is given for the layer's loss by heat or H₂. By rev-vdW-DF2, on TiN(100) it reacts too slowly to stay.", "without the inhibitor": "By r²SCAN+rVV10, on TiN(100) the precursor is taken up by reacting (Ru(EtCp)(dmpd) → Ru(EtCp)* + dmpd*), at about 10^-3 s⁻¹, or at about 10^0 s⁻¹ if the product of another path (Ru(EtCp)(dmpd) → C₁₄H₁₉Ru* + H*, by C–H scission, with the H going to the face's N), which can fall back, is used up at once. On TiN(100) part of that reaction's way has no calculated top, so the rate may be too high. On SiO₂ the precursor is taken up by reacting (O–H* + Ru(EtCp)(dmpd) → O–Ru(EtCp)* + Hdmpd), at very roughly 10^-3 s⁻¹. On SiO₂ the top is approximate, so the rate is rough. Its calculated uptake is left undecided between the two by r²SCAN+rVV10 and rev-vdW-DF2, but at least tenfold faster on SiO₂ by optB88-vdW."}}, "run_times": {"about": "Measured hours of all the calculations that this pair draws on, most of which other records share. A card is a GPU.", "programs": ["dft", "dft", "PET-MAD-S 1.6.0", "dft-python", "simple-dftd3 1.7"], "r²SCAN+rVV10": {"core_hours": 2035.23, "card_hours": 1.24}, "rev-vdW-DF2": {"core_hours": 147.38}, "optB88-vdW": {"core_hours": 152.41}, "HSE06-D3(BJ)": {"core_hours": 8.57, "card_hours": 0.18}, "ωB97M-V": {"core_hours": 1.54, "card_hours": 0.46}, "searches, and other runs": {"core_hours": 762.88, "card_hours": 0.24}}}